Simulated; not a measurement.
{"formula": "Mg5Rh3", "space_group": "Cmmm", "property": "Bader charges", "method": {"name": "r²SCAN, with Bader's analysis of the density", "program": "our DFT code", "known_error": "In our tests on over 100 crystals, our DFT code's and VASP's mean charges of an element differed by 0.01 e in the median, and by about 0.3 e at most, in perchlorates, where our DFT code's match a calculation with all the electrons."}, "notes": ["Sites are numbered by element in the order of the structure's list, and are given only where an element's atoms differ by 0.05 e or more.", "A Bader charge is not an oxidation state: in a salt it's usually smaller, and in an alloy it also counts how the atoms share the space.", "Our own script averages the atoms' charges, and gives any maximum of the density on a bond between two like atoms of a non-metal or metalloid to those atoms.", "Electrons between the atoms, as in an electride, count as an atom's unless the density has a maximum there."], "caution": "The crystal's structure or ground state is in some doubt; see the notes after the results.", "structure": {"cell": {"a": 6.579, "b": 8.713, "c": 4.406}, "sites": [["Mg", "2a", 0, 0, 0], ["Mg", "4e", 0.25, 0.25, 0], ["Mg", "4h", 0.2828, 0, 0.5], ["Rh", "2b", 0.5, 0, 0], ["Rh", "4j", 0, 0.2303, 0.5]], "relaxed_in": "r²SCAN", "starting_structure": "a calculated one from the Alexandria database"}, "values": {"mean_charges_e": {"Mg": 1.52, "Rh": -2.54}, "charges_of_unlike_sites_e": {"Mg1": 1.44, "Mg2": 1.54, "Mg3": 1.55, "Rh1": -2.45, "Rh2": -2.58}, "mean_basin_volumes_Å3": {"Mg": 5.8, "Rh": 32.4}}, "ground_state": {"method": "r²SCAN", "program": "our DFT code", "energy_above_hull_meV_per_atom": 28, "magnetic_order": "none"}, "notes_on_the_results": {"notes": ["The remaining notes are on the crystal's structure and ground state.", "Another structure of this formula, one from Alexandria in space group I4/mmm, lies 5 meV per atom below the crystal."]}, "run_times": {"this_property": ["Our DFT code, r²SCAN single point with Bader charges (8 atoms, 672 k-points): 44 s on 4 vCPUs (Intel Xeon)."]}}